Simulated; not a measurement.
{"formula": "SrTiAsF", "space_group": "P4/nmm", "property": "Bader charges", "method": {"name": "r²SCAN, with Bader's analysis of the density", "program": "our DFT code", "known_error": "In our tests on over 100 crystals, our DFT code's and VASP's mean charges of an element differed by 0.01 e in the median, and by about 0.3 e at most, in perchlorates, where our DFT code's match a calculation with all the electrons."}, "notes": ["A Bader charge is not an oxidation state: in a salt it's usually smaller, and in an alloy it also counts how the atoms share the space.", "Our own script averages the atoms' charges, and gives any maximum of the density on a bond between two like atoms of a non-metal or metalloid to those atoms.", "Electrons between the atoms, as in an electride, count as an atom's unless the density has a maximum there.", "The remaining notes are on the crystal's structure and ground state.", "r²SCAN can give a metal moments that are too large, or that the real one lacks, and can choose the wrong order."], "caution": "The crystal's structure or ground state is in some doubt; see the notes after the results.", "values": {"mean_charges_e": {"Sr": 1.6, "Ti": 1.11, "As": -1.84, "F": -0.87}, "mean_basin_volumes_Å3": {"Sr": 17.5, "Ti": 13.5, "As": 34.1, "F": 14.3}}, "structure": {"origin_choice": 2, "cell": {"a": 4.096, "c": 9.456}, "sites": [["Sr", "2c", 0.25, 0.25, 0.3527], ["Ti", "2a", 0.75, 0.25, 0], ["As", "2c", 0.25, 0.25, 0.8242], ["F", "2b", 0.75, 0.25, 0.5]], "relaxed_in": "r²SCAN", "starting_structure": "a calculated one from the Open Quantum Materials Database"}, "ground_state": {"method": "r²SCAN", "program": "our DFT code", "energy_above_hull_meV_per_atom": 42, "magnetic_order": "ferromagnetic", "kind_of_order_is_decided_in_this_method": false}, "notes_on_the_results": {"notes": ["The remaining notes are on the crystal's structure and ground state.", "The magnetic order is undecided, since the lowest states are too close to rank with confidence."]}, "run_times": {"this_property": ["Our DFT code, r²SCAN single point with Bader charges (8 atoms, 576 k-points, spin-polarised): 35 s on 4 vCPUs (AMD EPYC)."]}}